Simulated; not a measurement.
{"formula": "Rb3Pa2PuO9", "space_group": "P-3m1", "property": "effective masses", "method": {"name": "r²SCAN without spin–orbit coupling or phonons, as the bare bands' conductivity masses, averaged over each edge's carriers at 300 K", "program": "The DFT code and BoltzTraP2 26.3.1"}, "notes": ["A carrier's mass is the harmonic mean over directions.", "The distance to the next band is the least at one k-point, among the states within 0.1 eV of the edge.", "A density-of-states mass is that of one band with both spins which would hold as many carriers.", "The moments are held in their order, which a real crystal may have lost at 300 K. Another order, even of nearly the same energy, can halve or double a heavy mass.", "Values are capped at 50 mₑ. A heavier mass is only rough, and the interpolation's noise can make it far too light.", "In reality an actinide's 5f bands are much changed by spin–orbit coupling and by correlation, which are left out, so the figures for any edge that is made of them are only a rough guide.", "The remaining notes are on the crystal's structure and ground state.", "Few compounds of Pa have been made, so a missing competing phase is likelier than usual.", "A partly filled 5f shell has several states in r²SCAN, and a calculation can end in one that is up to 0.1 eV per atom above the lowest, with another gap and another ranking of the magnetic orders.", "r²SCAN puts the filled 5f levels of plutonium too high and the empty ones too low, so the real gap may be much wider than r²SCAN's, as it was by 1.5 to 2 eV in our tests of three dioxides.", "r²SCAN can choose the wrong magnetic order, or give one to a crystal that really has none."], "caution": "Some of these results are doubtful; see the notes after them.", "values": {"electron_mass_mₑ": 26, "electron_masses_by_direction_mₑ": {"in the ab plane": 18, "along c": "over 50"}, "electron_density_of_states_mass_mₑ": 12, "effective_density_of_conduction_states_at_300_K_per_cm3": 9.8e+20, "conduction_bottom_at": "K", "distance_to_the_next_conduction_band_of_its_spin_eV": 0.42, "distance_to_the_conduction_bottom_of_the_other_spin_eV": 0.94, "hole_mass_mₑ": 15, "hole_masses_by_direction_mₑ": {"in the ab plane": 13, "along c": 21}, "hole_density_of_states_mass_mₑ": 12, "effective_density_of_valence_states_at_300_K_per_cm3": 1.1e+21, "valence_top_at": "M", "distance_to_the_next_valence_band_of_its_spin_eV": 0.0, "distance_to_the_valence_top_of_the_other_spin_eV": 0.61}, "structure": {"cell": {"a": 6.156, "c": 7.529}, "sites": [["Rb", "1a", 0, 0, 0], ["Rb", "2d", "1/3", "2/3", 0.3347], ["Pa", "2d", "1/3", "2/3", 0.8307], ["Pu", "1b", 0, 0, 0.5], ["O", "3e", 0.5, 0, 0], ["O", "6i", 0.1653, 0.8347, 0.6645]], "relaxed_in": "r²SCAN", "starting_structure": "a calculated one from the Alexandria database"}, "ground_state": {"method": "r²SCAN", "program": "dft", "energy_above_hull_meV_per_atom": 17, "magnetic_order": "ferromagnetic", "kind_of_order_is_decided_in_this_method": false}, "notes_on_the_results": {"notes": ["Electrons, whose edge lies at K: 18.3 mₑ in the ab plane and 130 along c, with a harmonic mean of 25.6. Their density-of-states mass, that of one band with both spins which would hold as many carriers as all their valleys do, is 11.5 mₑ. At the edge's own wavevector, the next band of its spin lies 0.76 eV higher. Among the states within 0.1 eV of the edge, that vertical distance falls to about 0.42 eV. The other spin's edge lies about 0.94 eV higher.", "The gap of these bands, 1.08 eV, is well under HSE06's, 2.86, so their edges may be other states than the real ones, or have other shapes.", "The remaining notes are on the crystal's structure and ground state.", "The ground state's moments on plutonium are the spins alone, without the orbital moments that spin–orbit coupling brings. The real moments on plutonium, and their order, may be quite different, or they may vanish.", "The magnetic order is undecided, since the states that were compared may fill their orbitals differently."], "on_the_method": {"known_error": "We have no test on magnets or on bands as narrow as its electrons' and holes', whose masses depend strongly on the functional, and whose real carriers often hop as small polarons."}}, "run_times": {"this_property": ["r²SCAN single point with band energies, 4 runs (15 atoms, 144 k-points, spin-polarised): from 27 s (bands at 38 k-points) to 2.0 min (bands at 320 k-points) on 16 vCPUs (Intel Xeon), summing to 4.3 min.", "r²SCAN single point with band energies (15 atoms, 144 k-points, bands at 4 k-points, spin-polarised): 69 s on 4 vCPUs (Intel Xeon).", "BoltzTraP2, band interpolation and Boltzmann transport (15 atoms, 4 bands, 189 irreducible k-points): 5 s on 4 vCPUs (AMD EPYC).", "Together these used 73 vCPU-minutes."]}}